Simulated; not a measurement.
{"property": "binding energies and charge levels of a defect pair", "host": "bixbyite In₂O₃", "formula": "In2O3", "space_group": "Ia-3", "defect": "C on a site of O next to F on a site of O", "symbol": "C_O–F_O", "method": "The defects' values and the gaps are calculated by DFT, and not measured. The main ones are the hybrid HSE06's, with PBE0's and r²SCAN's beside them where those were obtained. The program is the DFT code, a plane-wave PAW code, at 420 eV, with one mean-value k-point in each supercell. In every functional the cell is held at r²SCAN's lattice, and the host's sites and the distances between them are r²SCAN's. At each charge r²SCAN relaxed many starts in the small cell (sites, bonds made or broken, spins and random moves), and the best of those in the main cell. HSE06 then relaxed the best few at the charges that might be stable, with further starts where a carrier might settle on one atom. PBE0, whose gap is wider, relaxed HSE06's lowest states again. Charged cells have Kumagai and Oba's correction (Phys. Rev. B 89, 195205), by our own code, with the static permittivity. Band edges are the perfect crystal's in the same functional, a hybrid's from a coarse mesh plus r²SCAN's change to a fine one, and they aren't shifted to the measured gap. As a check of the size, r²SCAN's lowest structures were relaxed again in the large cell. There is no spin–orbit coupling, dispersion term or vibrational energy. Each run's spin is collinear and fixed. Open shells with no net spin were tried only on dangling bonds in a covalent crystal, or where some moments had turned over by themselves. Holes on separate anions were mostly tried only with parallel spins, so their net spin is undecided.", "known_error": "Against 60 measured levels of pairs, most of them in Si and none a deep one in an oxide, this method's HSE06 missed by 0.09 eV on average and by at most 0.42, so close levels or spins may be in the wrong order, and 14 of the 60 came out metastable or at or beyond a band's edge. Against 18 measured binding energies HSE06 missed by 0.21 eV on average and by at most 0.74, nearly always binding too strongly. Other functionals' values weren't checked against measurements. Levels in wide-gap oxides and nitrides are probably less sure, since they move with the share of exact exchange. The large cell moved about 95% of r²SCAN's levels and bindings by 0.09 eV or less, though it tends to move a layered host's further. Searching 61 defects again, with three times the random moves, found a lower state in HSE06 for 5 of them, by 0.2 to 0.5 eV, and at 7 of 183 stable charges.", "definitions": "The two parts are nearest neighbours of their kinds of site, and an interstitial lies beside its partner or on an atom beside it. A binding energy is the separate parts' energy less the pair's, so it's positive where they attract. At a fixed charge the parts share it in the cheapest way that their counted states allow, which may leave a hole (h⁺) or an electron (e⁻) to the crystal. At a given Fermi level each has its own stable charge, and electrons come and go at that level. A neutral defect is the lowest of its neutral state and its charged ones with their carriers given to the crystal, at the band's edge or self-trapped. Each charge has the lowest sites, shape and spin that were found for it, so a level may join states on unlike sites. Levels are thermodynamic. Stable charges, structures and unlabelled values are HSE06's. A level at or just beyond an edge is of a localised state, and may lie inside the real gap, above all where HSE06's is too narrow. Another functional's values are for the same charges, from its own valence band, and may lie outside its own gap. They're left out where no such state was obtained in it, or its lowest isn't counted. A state isn't counted if a carrier has over 30% of its weight spread on the far half of the atoms, so shallow, hydrogen-like levels are missing, and such a donor or acceptor shows as charged across the gap. Nor is one in which the host breaks down at an extreme charge, by joining its anions with more holes than the parts bring or by further atoms leaving their sites, though most that have a milder charge's shape do count, as do most pairs with v_O at +2. Such states weren't searched in full. A state's energy is its cell's less the perfect cell's, with its electrons exchanged at the valence band's top and no reservoir for its atoms. Its nearest atoms are in Å from its middle. An atom's moment is the spin in its share of the cell, which can be a neighbour's dangling bond's. A small v is a vacancy.", "notes_with_values_in_HSE06_unless_they_name_another_method": ["Some of these results are doubtful; see the notes after them."], "band_gap_eV": {"HSE06": 2.6, "PBE0": 3.3, "r2SCAN": 1.66}, "binding_energies": {"at_fixed_charge": [{"reaction": "C_O(+6) + F_O(+1) → C_O–F_O(+7)", "binding_eV": {"HSE06": -1.83, "PBE0": -1.83, "r2SCAN": -1.69, "r2SCAN_in_the_large_cell": -1.62}}, {"reaction": "C_O(+4) + F_O(+1) → C_O–F_O(+5)", "binding_eV": {"HSE06": -1.15, "PBE0": -1.15, "r2SCAN": -1.16, "r2SCAN_in_the_large_cell": -1.19}}, {"reaction": "C_O(+2) + F_O(+1) → C_O–F_O(+3)", "binding_eV": {"HSE06": -0.27, "PBE0": -0.26, "r2SCAN": -0.29}}, {"reaction": "C_O(+2) + F_O(+1) + 2 e⁻ → C_O–F_O(+1)", "binding_eV": {"HSE06": 0.12}}, {"reaction": "C_O(+2) + F_O(+1) + 4 e⁻ → C_O–F_O(-1)", "binding_eV": {"HSE06": 0.27}}], "by_fermi_level_in_HSE06": [{"fermi_level": "the host's own trapped hole's", "reaction": "C_O(+6) + F_O(+1) → C_O–F_O(+7)", "binding_eV": {"HSE06": -1.83}}, {"fermi_level": "mid-gap", "reaction": "C_O(+6) + F_O(+1) + 2 e⁻ → C_O–F_O(+5)", "binding_eV": {"HSE06": -1.23}}, {"fermi_level": "the conduction band's bottom", "reaction": "C_O(+2) + F_O(+1) + 4 e⁻ → C_O–F_O(-1)", "binding_eV": {"HSE06": 0.27}}], "between_neutral_defects_in_HSE06": {"binding_eV": {"HSE06": 0.16}, "with_their_carriers_in_the_crystal": ["C_O(+2)", "F_O(+1)"]}, "further_apart_in_r2SCAN": {"charge": -1, "about": "Some pairings beyond nearest neighbours, on the nearest pair's kinds of site, each relaxed once at its spin, with no search. A negative energy means that it's bound more strongly.", "pairings": [{"sites_apart_Å": 4.13, "energy_above_the_nearest_pair_eV": {"r2SCAN": 0.51}}, {"sites_apart_Å": 4.33, "energy_above_the_nearest_pair_eV": {"r2SCAN": 0.61}}, {"sites_apart_Å": 4.33, "energy_above_the_nearest_pair_eV": {"r2SCAN": 0.62}}, {"sites_apart_Å": 4.37, "energy_above_the_nearest_pair_eV": {"r2SCAN": 0.58}}, {"sites_apart_Å": 4.5, "energy_above_the_nearest_pair_eV": {"r2SCAN": 0.55}}, {"sites_apart_Å": 4.54, "energy_above_the_nearest_pair_eV": {"r2SCAN": 0.63}}, {"sites_apart_Å": 4.64, "energy_above_the_nearest_pair_eV": {"r2SCAN": 0.66}}, {"sites_apart_Å": 4.64, "energy_above_the_nearest_pair_eV": {"r2SCAN": 0.67}}]}}, "stable_charges_in_HSE06": [7, 5, 3, 1, -1], "charge_transition_levels": [{"transition": "(+7/+5)", "above_valence_band_eV": {"HSE06": 1.0, "PBE0": 1.38, "r2SCAN": 0.12, "r2SCAN_in_the_large_cell": 0.2}, "below_conduction_band_in_HSE06_eV": 1.6}, {"transition": "(+5/+3)", "above_valence_band_eV": {"HSE06": 1.8, "PBE0": 2.18, "r2SCAN": 1.02}, "below_conduction_band_in_HSE06_eV": 0.8}, {"transition": "(+3/+1)", "above_valence_band_eV": {"HSE06": 2.41, "PBE0": 2.79, "r2SCAN": 1.57}, "below_conduction_band_in_HSE06_eV": 0.19}, {"transition": "(+1/-1)", "above_valence_band_eV": {"HSE06": 2.53, "PBE0": 2.91, "r2SCAN": 1.74, "r2SCAN_in_the_large_cell": 1.75}, "below_conduction_band_in_HSE06_eV": 0.08}], "levels_of_metastable_charges_between": [{"transition": "(+7/+6)", "above_valence_band_eV": {"HSE06": 1.12, "r2SCAN": 0.2}, "below_conduction_band_in_HSE06_eV": 1.49}, {"transition": "(+6/+5)", "above_valence_band_eV": {"HSE06": 0.89, "r2SCAN": 0.05}, "below_conduction_band_in_HSE06_eV": 1.71}, {"transition": "(+5/+4)", "above_valence_band_eV": {"HSE06": 2.12, "r2SCAN": 1.28}, "below_conduction_band_in_HSE06_eV": 0.48}, {"transition": "(+4/+3)", "above_valence_band_eV": {"HSE06": 1.48, "r2SCAN": 0.76}, "below_conduction_band_in_HSE06_eV": 1.13}, {"transition": "(+3/+2)", "above_valence_band_eV": {"HSE06": 2.58, "r2SCAN": 1.6}, "below_conduction_band_in_HSE06_eV": 0.02}, {"transition": "(+2/+1)", "above_valence_band_eV": {"HSE06": 2.24, "r2SCAN": 1.54}, "below_conduction_band_in_HSE06_eV": 0.36}, {"transition": "(+1/0)", "above_valence_band_eV": {"HSE06": 2.56, "PBE0": 2.94, "r2SCAN": 1.61, "r2SCAN_in_the_large_cell": 1.64}, "below_conduction_band_in_HSE06_eV": 0.04}, {"transition": "(0/-1)", "above_valence_band_eV": {"HSE06": 2.49, "PBE0": 2.88, "r2SCAN": 1.88, "r2SCAN_in_the_large_cell": 1.87}, "below_conduction_band_in_HSE06_eV": 0.11}], "parts_alone": {"C_O": {"stable_charges_in_HSE06": [6, 4, 2], "charge_transition_levels": [{"transition": "(+6/+4)", "above_valence_band_eV": {"HSE06": 1.34, "PBE0": 1.72, "r2SCAN": 0.39, "r2SCAN_in_the_large_cell": 0.41}, "below_conduction_band_in_HSE06_eV": 1.26}, {"transition": "(+4/+2)", "above_valence_band_eV": {"HSE06": 2.24, "PBE0": 2.63, "r2SCAN": 1.45}, "below_conduction_band_in_HSE06_eV": 0.36}], "levels_of_metastable_charges_between": [{"transition": "(+6/+5)", "above_valence_band_eV": {"HSE06": 1.45, "PBE0": 1.84, "r2SCAN": 0.59, "r2SCAN_in_the_large_cell": 0.53}, "below_conduction_band_in_HSE06_eV": 1.16}, {"transition": "(+5/+4)", "above_valence_band_eV": {"HSE06": 1.24, "PBE0": 1.6, "r2SCAN": 0.19, "r2SCAN_in_the_large_cell": 0.3}, "below_conduction_band_in_HSE06_eV": 1.36}, {"transition": "(+3/+2)", "above_valence_band_eV": {"HSE06": 1.51, "r2SCAN": 0.74}, "below_conduction_band_in_HSE06_eV": 1.1}], "levels_at_or_just_beyond_an_edge_in_HSE06": [{"transition": "(+2/-1)", "above_valence_band_eV": {"HSE06": 2.73, "PBE0": 3.11, "r2SCAN": 1.87}, "below_conduction_band_in_HSE06_eV": -0.13, "below_conduction_band_in_PBE0_eV": 0.19}]}, "F_O": {"stable_charges_in_HSE06": [1], "charge_transition_levels": []}}, "states": [{"method": "HSE06", "charge": 7, "stable_for_fermi_levels_eV": [0.0, 1.0], "net_spin_μB": 0, "structure": "One F lies 0.60 Å from a 4-fold site of O, with 3 In at 2.13 to 2.67 Å and 1 O at 2.77 Å. One C lies between the sites, with 3 O at 1.27 to 1.28 Å. A 4-fold site of O is empty, 2.38 Å from the F and 5.47 Å from the C. Those two atoms are 3.25 Å apart. Of the host's other atoms, these have drawn apart: In–O from 2.23 to 2.96 Å and In–O from 2.21 to 3.27 Å.", "energy_eV": {"HSE06": 66.414}, "of_which_Kumagai_Oba_correction_eV": 6.636, "nearest_atoms": ["F 0.49 0.03 0.17", "C -1.05 -1.53 -2.22", "O -1.52 -2.55 -2.81", "O 0.02 -0.98 -2.66", "O -1.66 -1.00 -1.23", "In 2.43 0.51 0.92", "In -0.67 1.01 -1.51", "In -0.90 0.48 3.63", "In 1.82 2.82 3.62", "In -0.94 3.30 1.21", "O 0.60 4.09 2.45", "O 3.15 2.01 2.16", "O -2.01 1.93 2.54", "In -0.85 -2.19 0.77", "O 0.55 -3.01 -0.62", "In -0.76 -2.03 -4.87", "O 0.21 1.94 4.70", "In -3.59 -2.43 -1.51", "In 1.98 -1.83 -1.57", "O -1.77 -0.79 1.95", "O -2.20 -3.50 -0.26", "O -1.83 1.95 -0.15", "O 3.32 -0.94 -0.27"], "next_state_found": {"method": "HSE06", "higher_by_eV": {"HSE06": 0.09}, "net_spin_μB": 0, "structure": "One F lies 0.35 Å from a 4-fold site of O, with 4 In at 2.14 to 2.71 Å. One C lies between the sites, with 3 O at 1.26 to 1.29 Å. A 4-fold site of O is empty, 2.61 Å from the F and 5.75 Å from the C. Those two atoms are 3.20 Å apart. Of the host's other atoms, these have drawn apart: In–O from 2.23 to 2.92 Å and O–In from 2.21 to 3.32 Å."}}, {"method": "HSE06", "charge": 6, "stable_for_fermi_levels_eV": null, "net_spin_μB": 1, "structure": "One F lies on a 4-fold site of O, with 4 In at 2.22 to 2.60 Å and 3 O at 2.65 to 2.88 Å. One C lies between the sites, with 3 O at 1.27 to 1.28 Å. A 4-fold site of O is empty, 2.74 Å from the F and 5.56 Å from the C. Those two atoms are 3.03 Å apart. Of the host's other atoms, these have drawn apart: In–O from 2.21 to 3.31 Å. Its largest moments, in μB, are 0.18 on In.", "energy_eV": {"HSE06": 67.531}, "of_which_Kumagai_Oba_correction_eV": 4.914}, {"method": "HSE06", "charge": 5, "stable_for_fermi_levels_eV": [1.0, 1.8], "net_spin_μB": 0, "structure": "One O lies between the sites, with 1 C at 1.26 Å, 2 O at 2.15 to 2.68 Å and 3 In at 2.18 to 2.79 Å. One C lies between the sites, with 2 O at 1.26 to 1.28 Å and 1 In at 2.17 Å. One F lies on a 4-fold site of O, with 4 In at 2.22 to 2.37 Å and 5 O at 2.71 to 2.84 Å. A 4-fold site of O is empty, 1.37 Å from the O, 2.57 Å from the C and 6.05 Å from the F. A 4-fold site of O is empty, 2.11 Å from the O, 1.71 Å from the C and 3.85 Å from the F. The two empty sites are 3.33 Å apart.", "energy_eV": {"HSE06": 68.42}, "of_which_Kumagai_Oba_correction_eV": 3.399, "nearest_atoms": ["O -0.66 -0.59 0.89", "C -0.26 -1.36 -0.03", "F 1.09 2.60 -2.69", "O -0.80 -2.52 -0.06", "In 0.21 -1.41 -2.15", "In 0.28 1.36 1.20", "In 0.07 3.70 -1.05", "In -2.65 -1.92 1.22", "In 0.12 1.05 -4.13", "In 0.23 -1.54 3.36", "In 2.82 3.34 -4.13", "In 2.52 1.12 -1.51", "In 2.86 -1.27 1.28", "In -2.18 1.25 3.85", "O -0.88 -0.29 4.59", "O 3.69 -0.01 -0.26", "O -1.26 -2.90 2.55", "O 1.48 0.06 2.38", "O 1.61 2.33 -0.05", "O 1.52 2.05 -5.35", "O -0.88 2.41 2.52", "O 1.64 -0.13 -2.96", "O 3.86 2.11 -2.64", "O -0.82 4.70 -2.64", "O -3.47 -0.30 0.24", "O -1.13 2.06 -0.29"], "next_state_found": {"method": "HSE06", "higher_by_eV": {"HSE06": 0.11}, "net_spin_μB": 0, "structure": "One O lies between the sites, with 1 C at 1.26 Å, 2 O at 2.15 to 2.69 Å and 2 In at 2.20 to 2.39 Å. One C lies between the sites, with 2 O at 1.26 to 1.28 Å and 1 In at 2.19 Å. One F lies on a 4-fold site of O, with 4 In at 2.23 to 2.45 Å and 5 O at 2.68 to 2.86 Å. A 4-fold site of O is empty, 2.22 Å from the O, 1.76 Å from the C and 3.17 Å from the F. A 4-fold site of O is empty, 1.31 Å from the O, 2.55 Å from the C and 5.80 Å from the F. The two empty sites are 3.30 Å apart."}}, {"method": "HSE06", "charge": 4, "stable_for_fermi_levels_eV": null, "net_spin_μB": 1, "structure": "One O lies between the sites, with 1 C at 1.35 Å, 3 In at 2.13 to 2.71 Å and 2 O at 2.21 to 2.68 Å. One C lies between the sites, with 2 O at 1.35 to 1.37 Å and 1 In at 2.16 Å. One F lies on a 4-fold site of O, with 4 In at 2.22 to 2.37 Å and 5 O at 2.72 to 2.83 Å. A 4-fold site of O is empty, 1.30 Å from the O, 2.61 Å from the C and 6.05 Å from the F. A 4-fold site of O is empty, 2.17 Å from the O, 1.50 Å from the C and 3.85 Å from the F. The two empty sites are 3.33 Å apart. Its largest moments, in μB, are 0.53 on C, 0.12 on O and 0.10 on O.", "energy_eV": {"HSE06": 70.539}, "of_which_Kumagai_Oba_correction_eV": 2.142}, {"method": "HSE06", "charge": 3, "stable_for_fermi_levels_eV": [1.8, 2.41], "net_spin_μB": 0, "structure": "One C lies between the sites, with 2 O at 1.28 to 1.29 Å and 2 In at 2.12 to 2.59 Å. One F lies on a 4-fold site of O, with 4 In at 2.20 to 2.45 Å and 4 O at 2.72 to 2.80 Å. A 4-fold site of O is empty, 3.15 Å from the C and 3.29 Å from the F. Those two atoms are 4.63 Å apart. Of the host's other atoms, these have drawn together: In–In from 3.84 to 2.86 Å. Of the host's other atoms, these have drawn apart: O–In from 2.21 to 3.06 Å and O–In from 2.23 to 2.95 Å.", "energy_eV": {"HSE06": 72.017}, "of_which_Kumagai_Oba_correction_eV": 1.299, "nearest_atoms": ["C -0.78 -0.60 -2.19", "F 0.65 -0.88 2.20", "O 0.21 -1.39 -2.38", "O -1.85 -0.86 -2.88", "In -0.84 1.05 -0.86", "In -0.88 2.91 1.31", "In 1.86 0.76 1.39", "In -0.94 -2.27 1.35", "In 1.43 -2.27 3.99", "In 1.46 3.06 -1.27", "In -0.91 0.39 3.59", "O -1.90 -0.82 0.06", "In -0.82 -2.45 -4.01", "O 2.81 1.95 -0.09", "O 0.53 1.79 2.66", "O 0.69 1.64 -2.70", "O 0.14 -3.53 2.70", "O 0.59 4.19 0.35", "O 2.80 -0.81 0.41", "O 0.19 -0.77 4.96", "O -2.12 -1.21 2.80", "O -2.20 1.98 -2.29", "O 0.16 -0.79 -5.07", "In -3.08 -2.28 -1.10"], "next_state_found": {"method": "HSE06", "higher_by_eV": {"HSE06": 0.06}, "net_spin_μB": 0, "structure": "One C lies between the sites, with 2 O at 1.28 to 1.29 Å and 2 In at 2.12 to 2.59 Å. One F lies on a 4-fold site of O, with 4 In at 2.25 to 2.46 Å and 4 O at 2.75 to 2.84 Å. A 4-fold site of O is empty, 3.16 Å from the C and 2.80 Å from the F. Those two atoms are 5.72 Å apart. Of the host's other atoms, these have drawn together: In–In from 3.84 to 2.81 Å. Of the host's other atoms, these have drawn apart: O–In from 2.21 to 3.07 Å and In–O from 2.23 to 2.93 Å."}}, {"method": "HSE06", "charge": 2, "stable_for_fermi_levels_eV": null, "net_spin_μB": 1, "structure": "One F lies on a 4-fold site of O, with 4 In at 2.19 to 2.56 Å and 3 O at 2.76 to 2.81 Å. One C lies 0.83 Å from a 4-fold site of O, with 1 O at 1.40 Å and 3 In at 2.22 to 2.29 Å. Those two atoms are 2.88 Å apart. Of the host's other atoms, these have drawn apart: In–O from 2.23 to 3.26 Å. Its largest moments, in μB, are 0.56 on C and 0.23 on O.", "energy_eV": {"HSE06": 74.598}, "of_which_Kumagai_Oba_correction_eV": 0.577}, {"method": "HSE06", "charge": 1, "stable_for_fermi_levels_eV": [2.41, 2.53], "net_spin_μB": 0, "structure": "One F lies 0.33 Å from a 4-fold site of O, with 4 In at 2.17 to 2.59 Å and 2 O at 2.73 to 2.79 Å. One C lies 0.87 Å from a 4-fold site of O, with 1 O at 1.53 Å and 3 In at 2.11 to 2.22 Å. Those two atoms are 3.07 Å apart. Of the host's other atoms, these have drawn apart: In–O from 2.23 to 3.12 Å.", "energy_eV": {"HSE06": 76.841}, "of_which_Kumagai_Oba_correction_eV": 0.138, "nearest_atoms": ["F 0.54 -1.38 -0.38", "C -0.54 1.38 0.38", "O -1.68 1.18 1.38", "In -0.94 3.42 0.75", "In 1.51 -2.26 -2.11", "In 1.36 0.47 1.02", "In -0.84 0.44 -1.60", "In -1.17 -1.99 0.95", "O 2.45 -3.32 -0.54", "O 0.04 -0.97 -3.10", "O 0.10 -0.84 2.34", "O -2.25 -0.85 -0.60"], "next_state_found": {"method": "HSE06", "higher_by_eV": {"HSE06": 0.29}, "net_spin_μB": 0, "structure": "One C lies 0.92 Å from a 4-fold site of O, with 1 O at 1.53 Å and 3 In at 2.10 to 2.26 Å. One F lies 0.35 Å from a 4-fold site of O, with 4 In at 2.14 to 2.50 Å and 3 O at 2.70 to 2.76 Å. Those two atoms are 3.11 Å apart. Of the host's other atoms, these have drawn apart: In–O from 2.23 to 3.08 Å."}}, {"method": "HSE06", "charge": 0, "stable_for_fermi_levels_eV": null, "net_spin_μB": 1, "structure": "One C lies on a 4-fold site of O, with 4 In at 2.11 to 2.33 Å. One F lies 0.34 Å from a 4-fold site of O, with 4 In at 2.16 to 2.57 Å and 1 O at 2.73 Å. Those two atoms are 3.00 Å apart. Its largest moments, in μB, are 0.68 on C.", "energy_eV": {"HSE06": 79.4}, "of_which_Kumagai_Oba_correction_eV": 0}, {"method": "HSE06", "charge": -1, "stable_for_fermi_levels_eV": [2.53, 2.6], "net_spin_μB": 0, "structure": "One C lies on a 4-fold site of O, with 4 In at 2.12 to 2.16 Å. One F lies 0.36 Å from a 4-fold site of O, with 4 In at 2.19 to 2.67 Å and 2 O at 2.61 to 2.75 Å. Those two atoms are 3.02 Å apart.", "energy_eV": {"HSE06": 81.891}, "of_which_Kumagai_Oba_correction_eV": 0.134, "nearest_atoms": ["C -1.48 -0.28 0.11", "F 1.48 0.28 -0.11", "In -2.52 -1.40 -1.36", "In -0.12 -1.13 1.50", "In -0.47 1.14 -1.12", "In -2.54 1.06 1.43", "In 2.61 1.12 1.57", "In 2.64 -1.51 -0.74", "O 3.96 -0.24 0.53", "O 1.14 2.08 -2.16", "O 1.53 -0.32 2.74", "O 1.19 -2.56 0.51", "O -1.15 2.61 0.52", "O -1.17 -0.21 -2.85", "O 3.51 -0.31 -2.24", "O -1.25 0.12 3.09", "O 3.49 2.53 0.17"], "next_state_found": {"method": "HSE06", "higher_by_eV": {"HSE06": 0.12}, "net_spin_μB": 0, "structure": "One C lies on a 4-fold site of O, with 4 In at 2.12 to 2.15 Å. One F lies on a 4-fold site of O, with 4 In at 2.12 to 2.60 Å and 1 O at 2.64 Å. Those two atoms are 2.94 Å apart."}}], "search": {"charges_tried": [-3, -2, -1, 0, 1, 2, 3, 4, 5, 6, 7, 8], "r2SCAN_relaxations_in_the_small_cell": 726, "r2SCAN_relaxations_in_the_main_cell": 80, "HSE06_relaxations": 39}, "host_crystal": {"lattice": "relaxed in r²SCAN", "primitive_cell_Å": ["5.0785 5.0785 5.0785", "5.0785 -5.0785 -5.0785", "-5.0785 5.0785 -5.0785"], "atoms_Å": ["In 0.0000 0.0000 0.0000", "In 0.0000 5.0785 0.0000", "In 0.0000 0.0000 -5.0785", "In 5.0785 0.0000 0.0000", "In -2.1945 5.0785 -2.5393", "In 7.2731 0.0000 -2.5393", "In 2.1945 0.0000 -2.5393", "In 2.8840 5.0785 -2.5393", "In 2.5393 2.8840 0.0000", "In 2.5393 2.1945 -5.0785", "In 7.6178 2.1945 0.0000", "In -2.5393 2.8840 -5.0785", "In 0.0000 2.5393 -7.2731", "In 5.0785 2.5393 2.1945", "In 5.0785 2.5393 -2.8840", "In 0.0000 2.5393 -2.1945", "O 0.9685 1.4232 -3.7361", "O 4.1100 3.6553 -1.3424", "O -0.9685 3.6553 -3.7361", "O 6.0471 1.4232 -1.3424", "O 0.9685 8.7339 -1.3424", "O 4.1100 -3.6553 -3.7361", "O -0.9685 6.5017 -1.3424", "O 6.0471 -1.4232 -3.7361", "O 1.3424 6.0471 -3.6553", "O 3.7361 -0.9685 -1.4232", "O 1.3424 4.1100 -1.4232", "O 3.7361 0.9685 -3.6553", "O 3.7361 6.0471 3.6553", "O 1.3424 -0.9685 -8.7339", "O 3.7361 4.1100 1.4232", "O 1.3424 0.9685 -6.5017", "O 1.4232 6.4210 0.9685", "O 3.6553 -1.3424 -6.0471", "O 3.6553 6.4210 -0.9685", "O 1.4232 -1.3424 -4.1100", "O 3.6553 3.7361 -4.1100", "O 1.4232 1.3424 -0.9685", "O 1.4232 3.7361 -6.0471", "O 3.6553 1.3424 0.9685"], "static_permittivity_in_r2SCAN_xx_yy_zz": [10.5, 10.5, 10.5], "supercells": {"small": {"atoms": 80, "nearest_image_Å": 10.2}, "main": {"atoms": 160, "nearest_image_Å": 14.4, "matrix": [[-1, 1, 0], [-1, -1, -2], [-1, -2, -1]], "k_point": [-0.02, 0.52, -0.25]}, "large": {"atoms": 320, "nearest_image_Å": 17.6}}}, "notes_on_the_results": {"notes_with_values_in_HSE06_unless_they_name_another_method": ["C_O–F_O(+7) moves, in r²SCAN, by -0.28 eV in the large cell, so its energy isn't converged with the size.", "C_O–F_O(+7) has a charge correction of 6.6 eV, so its energy is less sure.", "C_O–F_O(+7) fits a point charge poorly, so its correction may be off by 0.4 eV, by a rough estimate.", "C_O–F_O(+5) has more of the host's atoms off their sites than at -1, so its further carriers may be held by the rearranged host as much as by the defect.", "C_O–F_O(+5) has a charge correction of 3.4 eV, so its energy is less sure.", "C_O–F_O(+5) fits a point charge poorly, so its correction may be off by 0.2 eV, by a rough estimate.", "C_O(+6) moves, in r²SCAN, by -0.20 eV in the large cell, so its energy isn't converged with the size.", "C_O(+6) has a charge correction of 5.0 eV, so its energy is less sure.", "C_O(+6) fits a point charge poorly, so its correction may be off by 0.3 eV, by a rough estimate.", "C_O(+4) has a state in which atoms of the host have joined or left their sites, which isn't counted, whether the host or a guest holds the further holes. It would lie under the less positive charges for a Fermi level below 2.35 eV. The state that is given lies 0.23 eV above it.", "In HSE06 the host traps a hole by itself, 0.11 eV from the band's edge, so a further one that a defect holds no more than 0.05 eV deeper isn't counted."]}, "run_times": ["search of many r²SCAN relaxations, four at a time, in the small cell, 16 runs (80 atoms): 469 to 2,919 s each on 16 vCPUs (AMD EPYC).", "r²SCAN relaxation, in the main cell, 89 runs: 64 to 485 s each on 8 vCPUs (AMD EPYC, Intel Xeon).", "HSE06 band edges, in the primitive cell (40 atoms): 15 s on 32 vCPUs (AMD EPYC).", "r²SCAN band edges, in the primitive cell, 2 runs (40 atoms): 7 to 12 s each on 32 vCPUs (AMD EPYC).", "HSE06 relaxation, in the main cell, 40 runs: 6 to 25 s each on one H100.", "r²SCAN relaxation, in the large cell: 54 s on 32 vCPUs (AMD EPYC).", "r²SCAN relaxation, in the large cell, 6 runs: 6 to 10 s each on one H100.", "PBE0 relaxation, in the main cell, 7 runs: 6 to 11 s each on one H100.", "PBE0 band edges, in the primitive cell (40 atoms): 12 s on 32 vCPUs (AMD EPYC)."]}